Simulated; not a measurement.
{"formula": "NaAgGaF6", "space_group": "P4_2nm", "property": "electric field gradients and quadrupole couplings", "method": {"name": "r²SCAN", "program": "dft", "known_error": "In our tests on 74 crystals, none a known magnet or with a U, 83 quadrupole couplings lay typically 10% from the measured ones, but small ones can be far off, and in four salts with nearly degenerate d orbitals Fe's Mössbauer splittings were mostly 1.6 to 3 times too large."}, "notes": ["The gradients are for atoms at rest. Vzz is the tensor's principal value of largest size. A coupling is the size of eQVzz/h, for the isotope's tabulated quadrupole moment Q (Stone, IAEA, INDC(NDS)-0833, 2021). A site's number counts its element's sites in the structure's order.", "The gradients are those of the magnetic state, whose order, uneven filling of the orbitals or slight distortion can give a site a gradient or an asymmetry that the structure's symmetry forbids. Where it makes a site's atoms differ, the largest is given. An NQR line leaves out the hyperfine field of that order, which would split it.", "The remaining notes are on the crystal's structure and ground state.", "r²SCAN can choose the wrong magnetic order, or give one to a crystal that really has none."], "caution": "The crystal's structure or ground state is in some doubt; see the notes after the results.", "structure": {"cell": {"a": 4.835, "c": 9.979}, "sites": [["Na", "2a", 0, 0, 0], ["Ag", "2a", 0, 0, 0.3273], ["Ga", "2a", 0, 0, 0.662], ["F", "4c", 0.1856, 0.1856, 0.5234], ["F", "4c", 0.1921, 0.1921, 0.8104], ["F", "4c", 0.2284, 0.2284, 0.166]], "relaxed_in": "r²SCAN", "starting_structure": "a calculated one from the Alexandria database"}, "values": {"sites": {"Na": {"Vzz_1e21_V_per_m2": -1.07, "asymmetry": 0.39, "isotope": "23Na", "quadrupole_coupling_size_MHz": 2.69, "highest_NQR_line_MHz": 1.38}, "Ag": {"Vzz_1e21_V_per_m2": 28.8, "asymmetry": 0.12}, "Ga": {"Vzz_1e21_V_per_m2": -3.88, "asymmetry": 0.47, "Vzz_axis": "at right angles to c (towards a neighbouring F)", "isotope": "69Ga", "quadrupole_coupling_size_MHz": 16.0, "highest_NQR_line_MHz": 8.31}, "F1": {"Vzz_1e21_V_per_m2": 8.65, "asymmetry": 0.73}, "F2": {"Vzz_1e21_V_per_m2": 14.4, "asymmetry": 0.4}, "F3": {"Vzz_1e21_V_per_m2": 11.5, "asymmetry": 0.46}}}, "ground_state": {"method": "r²SCAN", "program": "dft", "energy_above_hull_meV_per_atom": 39, "magnetic_order": "antiferromagnetic"}, "notes_on_the_results": {"notes": ["By Löwdin's projections, Ga's p orbital along the axis of Vzz holds 0.37 electrons, and the two across it 0.37 each on average. These counts move charge from anions to cations, so they compare only between sites with like neighbours, and to about 0.03 electron. In our tests an imbalance of under 0.2 electron followed the gradient poorly.", "The remaining notes are on the crystal's structure and ground state.", "Without a U, the gap in r²SCAN of a compound with moments on an open d shell can be several times too narrow."]}, "run_times": {"this_property": ["r²SCAN single point with electric field gradients (36 atoms, 96 k-points, spin-polarised): 61 s on 16 vCPUs (Intel Xeon).", "r²SCAN single point (36 atoms, 96 k-points, spin-polarised): 2.4 min on 16 vCPUs (Intel Xeon).", "Together these used 54 vCPU-minutes."]}}